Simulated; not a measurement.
{"step": "CH2CCH2* → CH2C* + CH2*", "face": "Cu(111)", "about": "Part of a network of reactions for the thermal atomic layer deposition of Cu on itself. The slab was cut from the crystal at rev-vdW-DF2's lattice (a = 3.608 Å), and is 6.2 Å thick, with its lowest 50% of atoms held. In rev-vdW-DF2's tests of this slab with Cl, CO and an adatom, a finer k-mesh than the energies' moved an energy of adsorption by up to 0.02 eV (1.4%), a wider cell (where the site was the same) by 0.03 eV (2.2%), and more held layers by 0.04 eV (3.0%), where the percentages are of those energies' mean size.", "method": "Plane-wave PAW DFT in our DFT code. rev-vdW-DF2 made the structures and vibrations, from starts that learned potentials proposed, and r²SCAN+rVV10, optB88-vdW and RPBE are single points on those structures. optB88-vdW is close kin to rev-vdW-DF2, so their agreement shows little, and RPBE has no dispersion, so it binds large fragments too weakly. A star marks what is adsorbed. Each fragment is alone in its cell on a clean face, where a film that grows is crowded and rough. Energies are electronic, with no zero-point energy unless they say so. The slab is Cu64, with its lowest 32 atoms held, in a cell of 0.90 nm² by 22.5 Å, with a dipole correction. Its k-mesh is 2×2 shifted for structures and 4×4 shifted for energies, which are extrapolated from a Gaussian smearing of 0.2 eV. Each energy had a search for lower electronic states. rev-vdW-DF2's also tested for a magnet, and the other methods have spin only where it found one. Wavenumbers are with the slab held still, so by the reduced mass the stretch of a bond to one of its atoms is too low, by up to about half where that atom is much the lighter. Reactants and products are each at their lowest found, and apart, from runs that aren't among those timed here. Free molecules and solids were relaxed in rev-vdW-DF2 too, in cells and meshes of their own, and each method has one cutoff for them and the slab. Atoms count as bonded within 1.22 times the sum of their covalent radii plus 0.1 Å, and hollows of different stacking aren't told apart.", "search": "The learned potential PET-MAD began 18 scans and 40 guesses with the bonds half made, and refined the lowest, which it also tried at 24 other places. Another learned potential climbed from 32 copies of the lowest tops. DFT tried 3 of the lowest paths, and a lower one may exist. Moves between sites and conformers are taken to be faster than the step. One calculator jumped between all these structures, which is the likely cause of any warning on its trajectory's energy.", "known_errors": ["Against 15 barriers of small molecules on Ru, Rh, Ir and NiAl, derived from measurements (three are those of functionals that match molecular beams, one of them RPBE), the mean absolute error was 0.41 eV (46% of the mean size) in rev-vdW-DF2, 0.50 (55%) in r²SCAN+rVV10, 0.35 (39%) in optB88-vdW and 0.16 (18%) in RPBE. On average rev-vdW-DF2 put the 7 from the gas 0.56 eV (77%) too low, the 5 splittings on the surface 0.29 eV (31%) too low and the 3 recombinations 0.28 eV (22%) too high. In rev-vdW-DF2, 29 differences between them of over 0.2 eV (0.87 on average) were 58% off, and 86% had the right sign. So rev-vdW-DF2 missed our pass mark (0.2 eV and 25%, with differences under 50% off and 85% right in sign). RPBE met it. Trends between faces are barely tested. No measured case had a halogen, a precursor or a large ligand, or was on Mo or a silicide.", "A random 162 steps were searched again on PET-MAD alone, about three times as hard and from another seed. In rev-vdW-DF2 its top was over 0.1 eV lower (about 14% of a typical barrier) in 24, and that much higher in 11. Only 10 of the lower ones were converged saddles that lead to the products, and those were at most 0.5 eV lower.", "As a test of the program alone, VASP made r²SCAN+rVV10 single points on the same structures for 1099 steps of smaller fragments without spin. Its barriers differed from our DFT code's by a mean 0.004 eV (0.6% of their mean size), and by at most 0.03."], "outcome": "The top is a saddle that was converged on DFT's forces, with a negative curvature along its mode. DFT relaxations from its two sides gave the structures before and after it. Those could stop at 0.05 eV/Å, so either may be a shelf and no true minimum.", "top_above_the_reactants_eV": {"rev-vdW-DF2": 1.29, "r²SCAN+rVV10": 1.24, "optB88-vdW": 1.33, "RPBE": 1.33, "range": "0.09 eV, 7% of their mean size (0.09 eV without RPBE)"}, "top_above_the_free_molecule_eV": {"rev-vdW-DF2": 0.66, "r²SCAN+rVV10": 0.24, "optB88-vdW": 0.76, "RPBE": 1.67, "range": "1.43 eV, 172% of their mean size (0.52 eV without RPBE)", "signs": "agree"}, "reaction_energy_eV": {"rev-vdW-DF2": 1.07, "r²SCAN+rVV10": 0.96, "optB88-vdW": 1.1, "RPBE": 1.06, "range": "0.14 eV, 13% of their mean size (0.14 eV without RPBE)", "signs": "agree"}, "rates": {"about": "By transition-state theory, at kT/h over the highest in free energy of the top and the two sides, with no tunnelling, diffusion or count of equivalent paths. Where two fragments meet, a constant is per site, and is to be multiplied by both coverages. The adsorbate's atoms vibrate harmonically on a rigid slab, with imaginary modes and those under 50 cm⁻¹ raised to that, which understates the entropy of what is loosely bound.", "°C": [200, 300, 400], "forward": {"rev-vdW-DF2_zero_point_change_to_the_top_eV": -0.1, "rev-vdW-DF2_prefactor_over_the_top_at_300_°C_per_s": "9.8e+12", "log10_rate_constant_per_s": {"rev-vdW-DF2": [0.2, 2.5, 4.1], "r²SCAN+rVV10": [0.8, 3.0, 4.5], "optB88-vdW": [-0.3, 2.1, 3.8], "RPBE": [-0.2, 2.1, 3.8], "range": [1.1, 0.9, 0.7], "range_without_RPBE": [1.1, 0.9, 0.7]}}, "backward": {"rev-vdW-DF2_zero_point_change_to_the_top_eV": 0.04, "rev-vdW-DF2_prefactor_over_the_top_at_300_°C_per_s": "2.4e+12", "log10_rate_constant_per_s": {"rev-vdW-DF2": [9.6, 10.1, 10.4], "r²SCAN+rVV10": [9.1, 9.6, 10.0], "optB88-vdW": [9.5, 10.0, 10.4], "RPBE": [9.1, 9.7, 10.1], "range": [0.5, 0.5, 0.4], "range_without_RPBE": [0.5, 0.5, 0.4]}}, "from_the_gas": {"about": "Of an ideal gas that is trapped at every collision, and then either leaves or takes this step, on 15 sites a nm².", "collisions_per_site_and_s_at_10_Pa": [13000.0, 12000.0, 11000.0], "log10_chance_per_collision": {"rev-vdW-DF2": [-10.5, -9.3, -8.3], "r²SCAN+rVV10": [-6.0, -5.5, -5.2], "optB88-vdW": [-11.5, -10.1, -9.0], "RPBE": [-21.2, -18.1, -15.9], "range": [15.2, 12.6, 10.7], "range_without_RPBE": [5.5, 4.6, 3.8]}}}, "in_rev-vdW-DF2": {"apart": {"CH2CCH2*": "C to 1 Cu (×2); C to 2 Cu", "CH2*": "C to 3 Cu", "CH2C*": "C to 3 Cu"}, "along_the_path": {"before": {"eV_against_the_top_on_the_structures_mesh": -1.32, "parting_C4–C5_Å": 1.43, "bonded": "C to 1 Cu (×2); C to 2 Cu"}, "top": {"eV_against_the_top_on_the_structures_mesh": 0.0, "parting_C4–C5_Å": 2.27, "bonded": "C to 3 Cu (×2)"}, "after": {"eV_against_the_top_on_the_structures_mesh": -0.06, "parting_C4–C5_Å": 2.71, "bonded": "C to 3 Cu (×2)"}}, "at_the_top": {"bonds_to_the_slab_Å": {"C4–Cu(s)": [1.94, 1.96, 2.1], "C5–Cu(s)": [1.97, 2.09, 2.19]}, "own_bonds_Å": {"C1–H2": 1.09, "C1–H3": 1.1, "C1–C4": 1.36, "C5–H6": 1.1, "C5–H7": 1.1}, "bader_charge_e": -0.76, "bader_charges_e": {"C1": -0.07, "H2": 0.05, "H3": 0.06, "C4": -0.43, "C5": -0.46, "H6": 0.05, "H7": 0.04}, "work_function_eV": {"clean": 5.02, "with_it": 4.44}, "d_band_centre_of_the_bonded_atoms_when_clean_eV": -2.44, "largest_move_of_a_slab_atom_Å": 0.12, "wavenumbers_cm-1": "173i 74 164 168 270 376 390 457 480 510 654 825 863 961 1321 1334 1479 2907 2966 2994 3070", "structure_Å": "C1 0.00 0.00 2.46; H2 0.51 0.77 3.06; H3 0.04 -1.02 2.85; C4 -0.73 0.29 1.36; C5 -1.69 2.35 1.52; H6 -1.16 2.95 2.28; H7 -2.43 1.73 2.05; Cu(s) -1.87 -0.58 0.06; Cu(s) 0.75 -0.51 0.10; Cu(s) -0.50 1.74 0.06; Cu(s) -3.18 1.76 0.02; Cu(s) -1.87 3.89 0.11"}}, "notes": ["In RPBE the reactant lies above the free molecule at this structure, so that method's rates here mean little.", "No barrier was sought between the gas and its adsorbed state."], "run_times": ["a search for a fragment's poses with the learned potential PET-MAD (71 atoms): 650 s on 16 vCPUs (Intel Xeon).", "a search for a step's saddles with the learned potential PET-MAD (71 atoms): 402 s on 16 vCPUs (AMD EPYC).", "rev-vdW-DF2 search for a saddle and its ends in our DFT code, with the learned potential PET-MAD choosing the steps, 2 runs (71 atoms): 370 to 1,044 s each on 16 vCPUs (AMD EPYC, Intel Xeon).", "rev-vdW-DF2 relaxation of a slab in our DFT code (64 atoms): 33 s on 16 vCPUs (AMD EPYC).", "rev-vdW-DF2 single point on a slab in our DFT code, with a search for lower electronic states, 3 runs (64 to 71 atoms): 61 to 441 s each on 16 vCPUs (AMD EPYC, Intel Xeon).", "r²SCAN+rVV10 single point on a slab in our DFT code, with a search for lower electronic states, 2 runs (64 to 71 atoms): 156 to 167 s each on 16 vCPUs (AMD EPYC).", "optB88-vdW single point on a slab in our DFT code, with a search for lower electronic states, 2 runs (64 to 71 atoms): 51 to 288 s each on 16 vCPUs (AMD EPYC, Intel Xeon).", "RPBE single point on a slab in our DFT code, with a search for lower electronic states, 2 runs (64 to 71 atoms): 42 to 94 s each on 16 vCPUs (AMD EPYC, Intel Xeon).", "searches for saddles and their ends with a learned potential, and not DFT (71 atoms): 17 s on one shared H100.", "rev-vdW-DF2 force constants of an adsorbate by finite differences in our DFT code, 2 runs (71 atoms): 354 to 508 s each on 16 vCPUs (AMD EPYC, Intel Xeon)."]}